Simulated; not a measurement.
{"formula": "SnCl4", "space_group": "P2_1/c", "property": "refractive index and optical absorption", "method": {"name": "r²SCAN+rVV10 by independent particles, moved to HSE06's gap, without excitons, local fields, phonons or spin–orbit coupling", "program": "dft", "known_error": "In our tests on three crystals of molecules or rare-gas atoms the refractive index was 6 to 9% too high, partly because their relaxed cells are denser than the measured ones."}, "notes": ["The onsets rest on HSE06's gap, which is too narrow in such crystals, and leave out excitons, which lower a real edge and so take back much of that error, or reverse it. In our two tests, that gap lay 0.3 and 0.4 eV above the measured edge of absorption.", "The remaining notes are on the crystal's structure and ground state.", "In a crystal of molecules, the gap in r²SCAN+rVV10 was typically 35 to 45% narrower than by G₀W₀ in our tests."], "structure": {"cell": {"a": 9.62, "b": 6.519, "c": 9.727, "beta": 102.24}, "sites": [["Sn", "4e", 0.2479, 0.0807, 0.3733], ["Cl", "4e", 0.058, 0.077, 0.1842], ["Cl", "4e", 0.1878, 0.5871, 0.0601], ["Cl", "4e", 0.3128, 0.0873, 0.9346], ["Cl", "4e", 0.436, 0.5861, 0.8104]], "relaxed_in": "r²SCAN+rVV10", "starting_structure": "a calculated one from the Materials Project"}, "values": {"refractive_index_at_long_wavelengths": 1.75, "electronic_permittivity": 3.07, "refractive_index_at_589_nm": 1.79, "birefringence_at_long_wavelengths": 0.006, "birefringence_at_589_nm": 0.007, "abbe_number": 32, "onset_of_direct_absorption_at_1_per_μm_eV": 4.7, "onset_above_band_gap_eV": 0.03, "onset_of_direct_absorption_at_10_per_μm_eV": 4.96, "direct_absorption_at_589_nm_per_μm": 0, "efficiency_of_an_ideal_solar_cell_0.5_μm_thick_by_direct_absorption_percent": 0.0}, "ground_state": {"method": "r²SCAN+rVV10", "program": "dft", "energy_above_hull_meV_per_atom": 0, "magnetic_order": "none"}, "notes_on_the_results": {"notes": ["Every transition is moved up by 0.92 eV, which makes the least direct gap 4.67 eV, as in HSE06. That is also its band gap.", "The transition across r²SCAN+rVV10's least direct gap, at Γ, is allowed: its Kane energy 2|p|²/m is 1.15 eV, as a mean over polarisations. Another strong transition lies only 0.07 eV higher, and isn't counted.", "The polarisations' onsets lie close together: their spread, from where one reaches 1 per μm to where all do, is 0.07 eV.", "Up to 12 eV, the mean ε₂, smoothed by 0.1 eV, has peaks of 1.8 at 5.5 eV, 5.0 at 7.8 eV, 4.5 at 8.9 eV and 3.8 at 10.7 eV."]}, "run_times": {"this_property": ["HSE06 single point with band energies (20 atoms, 12 k-points, bands at 6 k-points): 28 s on 16 vCPUs (AMD EPYC).", "r²SCAN+rVV10 single point with independent-particle optics (20 atoms, 32 k-points, 16-point k-mesh for the optics, 189 bands, k·p interpolation between the k-points): 33 s on 16 vCPUs (AMD EPYC).", "r²SCAN+rVV10 single point with independent-particle optics (20 atoms, 32 k-points, 1 k-point for the optics, 51 empty bands): 13 s on 16 vCPUs (AMD EPYC).", "Together these used 20 vCPU-minutes."]}}